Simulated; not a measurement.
{"series": "Ions by the loss of OH from HfCl₄₋ₙ(OH)ₙ, in the gas", "what_changes": "the number of Cl ligands that OH replaces, n", "about": "These values are gathered from the members' own records, and the series may have further members that aren't given here. A pair of members is compared in the methods that have both. The methods disagree on it if two put it in opposite orders, each by more than any stated margin, and it's otherwise too close to tell if one is within that margin. Signs are counted likewise. A percentage is null where the mean size is within the margin. Agreement between methods doesn't show that they're right.", "quantities": [{"quantity": "the threshold at 0 K of dissociative attachment, with the electron on what is lost, in eV", "methods_and_checks": ["A threshold is the least energy that an electron has to bring for the parts at rest, with no barrier or resonance calculated, and a negative one means that the step gives out energy. Single points in PySCF, in a triple-zeta basis with diffuse functions (quadruple zeta for CCSD(T)), on ωB97X-D3(BJ) structures, with a shared spin–orbit shift and, unless the value is vertical, zero-point energy. A member may never have been made. Each ion has the lowest form that any start reached. Other isomers weren't searched for, and may lie lower. Thresholds of attachment aren't checked against measurements."], "members": [{"member": "e⁻ + HfCl3(OH) → HfCl3 + OH⁻", "ωB97M-V": 4.08, "PBE0-D3(BJ)": 4.05, "r²SCAN-D4": 4.06, "B2GP-PLYP-D3(BJ)": 4.07, "CCSD(T)": 4.02}, {"member": "e⁻ + HfCl2(OH)2 → HfCl2(OH) + OH⁻", "ωB97M-V": 4.04, "PBE0-D3(BJ)": 4.0, "r²SCAN-D4": 4.01, "B2GP-PLYP-D3(BJ)": 4.03, "CCSD(T)": 3.98}, {"member": "e⁻ + HfCl(OH)3 → HfCl(OH)2 + OH⁻", "ωB97M-V": 4.01, "PBE0-D3(BJ)": 3.95, "r²SCAN-D4": 3.95, "B2GP-PLYP-D3(BJ)": 3.98, "CCSD(T)": 3.93}, {"member": "e⁻ + Hf(OH)4 → Hf(OH)3 + OH⁻", "ωB97M-V": 3.96, "PBE0-D3(BJ)": 3.89, "r²SCAN-D4": 3.89, "B2GP-PLYP-D3(BJ)": 3.92, "CCSD(T)": 3.87}], "agreement": {"margin": 0.05, "all methods": {"on_each_member's_sign": {"agree": 4, "disagree": 0}, "on_each_pair's_order": {"agree": 3, "disagree": 0, "too_close_to_tell": 3}}, "PBE0-D3(BJ) against ωB97M-V": {"on_each_member's_sign": {"agree": 4, "disagree": 0}, "on_each_pair's_order": {"agree": 3, "disagree": 0, "too_close_to_tell": 3}, "mean_difference": -0.05, "mean_absolute_difference_as_percent_of_the_mean_size": 1.2, "mean_absolute_difference_in_changes_between_members_as_percent_of_their_mean_size": 35.9}, "r²SCAN-D4 against ωB97M-V": {"on_each_member's_sign": {"agree": 4, "disagree": 0}, "on_each_pair's_order": {"agree": 3, "disagree": 0, "too_close_to_tell": 3}, "mean_difference": -0.045, "mean_absolute_difference_as_percent_of_the_mean_size": 1.1, "mean_absolute_difference_in_changes_between_members_as_percent_of_their_mean_size": 46.2}, "B2GP-PLYP-D3(BJ) against ωB97M-V": {"on_each_member's_sign": {"agree": 4, "disagree": 0}, "on_each_pair's_order": {"agree": 3, "disagree": 0, "too_close_to_tell": 3}, "mean_difference": -0.0225, "mean_absolute_difference_as_percent_of_the_mean_size": 0.6, "mean_absolute_difference_in_changes_between_members_as_percent_of_their_mean_size": 28.2}, "CCSD(T) against ωB97M-V": {"on_each_member's_sign": {"agree": 4, "disagree": 0}, "on_each_pair's_order": {"agree": 3, "disagree": 0, "too_close_to_tell": 3}, "mean_difference": -0.0725, "mean_absolute_difference_as_percent_of_the_mean_size": 1.8, "mean_absolute_difference_in_changes_between_members_as_percent_of_their_mean_size": 28.2}}}, {"quantity": "the threshold at 0 K of dissociative ionisation, in eV", "methods_and_checks": ["A threshold is the least energy that an electron has to bring for the parts at rest, with no barrier or resonance calculated, and a negative one means that the step gives out energy. Single points in PySCF, in a triple-zeta basis with diffuse functions (quadruple zeta for CCSD(T)), on ωB97X-D3(BJ) structures, with a shared spin–orbit shift and, unless the value is vertical, zero-point energy. A member may never have been made. Each ion has the lowest form that any start reached. Other isomers weren't searched for, and may lie lower. The check that follows covers only the members that are marked as within it. On 16 measured thresholds of dissociative ionisation (of halomethanes, three hydrides and three carbonyls), ωB97M-V is off by a mean of 0.25 eV (2.1%), which passes the limit of 3% that was set beforehand, as do its trends."], "members": [{"member": "e⁻ + HfCl3(OH) → HfCl3⁺ + OH + 2 e⁻", "ωB97M-V": 13.56, "PBE0-D3(BJ)": 13.38, "r²SCAN-D4": 13.45, "B2GP-PLYP-D3(BJ)": 13.56, "CCSD(T)": 13.6}, {"member": "e⁻ + HfCl2(OH)2 → HfCl2(OH)⁺ + OH + 2 e⁻", "ωB97M-V": 13.08, "PBE0-D3(BJ)": 12.91, "r²SCAN-D4": 12.98, "B2GP-PLYP-D3(BJ)": 13.1, "CCSD(T)": 13.13}, {"member": "e⁻ + HfCl(OH)3 → HfCl(OH)2⁺ + OH + 2 e⁻", "ωB97M-V": 12.57, "PBE0-D3(BJ)": 12.41, "r²SCAN-D4": 12.48, "B2GP-PLYP-D3(BJ)": 12.6, "CCSD(T)": 12.62}, {"member": "e⁻ + Hf(OH)4 → Hf(OH)3⁺ + OH + 2 e⁻", "ωB97M-V": 12.04, "PBE0-D3(BJ)": 11.89, "r²SCAN-D4": 11.96, "B2GP-PLYP-D3(BJ)": 12.07, "CCSD(T)": 12.1}], "agreement": {"margin": 0.05, "all methods": {"on_each_member's_sign": {"agree": 4, "disagree": 0}, "on_each_pair's_order": {"agree": 6, "disagree": 0}}, "PBE0-D3(BJ) against ωB97M-V": {"on_each_member's_sign": {"agree": 4, "disagree": 0}, "on_each_pair's_order": {"agree": 6, "disagree": 0}, "mean_difference": -0.165, "mean_absolute_difference_as_percent_of_the_mean_size": 1.3, "mean_absolute_difference_in_changes_between_members_as_percent_of_their_mean_size": 2.0}, "r²SCAN-D4 against ωB97M-V": {"on_each_member's_sign": {"agree": 4, "disagree": 0}, "on_each_pair's_order": {"agree": 6, "disagree": 0}, "mean_difference": -0.095, "mean_absolute_difference_as_percent_of_the_mean_size": 0.7, "mean_absolute_difference_in_changes_between_members_as_percent_of_their_mean_size": 2.0}, "B2GP-PLYP-D3(BJ) against ωB97M-V": {"on_each_member's_sign": {"agree": 4, "disagree": 0}, "on_each_pair's_order": {"agree": 6, "disagree": 0}, "mean_difference": 0.02, "mean_absolute_difference_as_percent_of_the_mean_size": 0.2, "mean_absolute_difference_in_changes_between_members_as_percent_of_their_mean_size": 2.0}, "CCSD(T) against ωB97M-V": {"on_each_member's_sign": {"agree": 4, "disagree": 0}, "on_each_pair's_order": {"agree": 6, "disagree": 0}, "mean_difference": 0.05, "mean_absolute_difference_as_percent_of_the_mean_size": 0.4, "mean_absolute_difference_in_changes_between_members_as_percent_of_their_mean_size": 1.2}}}, {"quantity": "the threshold at 0 K of dissociative attachment, with the electron on what remains, in eV", "methods_and_checks": ["A threshold is the least energy that an electron has to bring for the parts at rest, with no barrier or resonance calculated, and a negative one means that the step gives out energy. Single points in PySCF, in a triple-zeta basis with diffuse functions (quadruple zeta for CCSD(T)), on ωB97X-D3(BJ) structures, with a shared spin–orbit shift and, unless the value is vertical, zero-point energy. A member may never have been made. Each ion has the lowest form that any start reached. Other isomers weren't searched for, and may lie lower. Thresholds of attachment aren't checked against measurements."], "members": [{"member": "e⁻ + HfCl3(OH) → HfCl3⁻ + OH", "ωB97M-V": 4.45, "PBE0-D3(BJ)": 4.43, "r²SCAN-D4": 4.57, "B2GP-PLYP-D3(BJ)": 4.48, "CCSD(T)": 4.36}, {"member": "e⁻ + HfCl2(OH)2 → HfCl2(OH)⁻ + OH", "ωB97M-V": 4.7, "PBE0-D3(BJ)": 4.62, "r²SCAN-D4": 4.74, "B2GP-PLYP-D3(BJ)": 4.7, "CCSD(T)": 4.59}, {"member": "e⁻ + HfCl(OH)3 → HfCl(OH)2⁻ + OH", "ωB97M-V": 4.97, "PBE0-D3(BJ)": 4.83, "r²SCAN-D4": 4.94, "B2GP-PLYP-D3(BJ)": 4.95, "CCSD(T)": 4.85}, {"member": "e⁻ + Hf(OH)4 → Hf(OH)3⁻ + OH", "ωB97M-V": 5.22, "PBE0-D3(BJ)": 5.05, "r²SCAN-D4": 5.16, "B2GP-PLYP-D3(BJ)": 5.2, "CCSD(T)": 5.11}], "agreement": {"margin": 0.05, "all methods": {"on_each_member's_sign": {"agree": 4, "disagree": 0}, "on_each_pair's_order": {"agree": 6, "disagree": 0}}, "PBE0-D3(BJ) against ωB97M-V": {"on_each_member's_sign": {"agree": 4, "disagree": 0}, "on_each_pair's_order": {"agree": 6, "disagree": 0}, "mean_difference": -0.103, "mean_absolute_difference_as_percent_of_the_mean_size": 2.1, "mean_absolute_difference_in_changes_between_members_as_percent_of_their_mean_size": 19.8}, "r²SCAN-D4 against ωB97M-V": {"on_each_member's_sign": {"agree": 4, "disagree": 0}, "on_each_pair's_order": {"agree": 6, "disagree": 0}, "mean_difference": 0.0175, "mean_absolute_difference_as_percent_of_the_mean_size": 1.3, "mean_absolute_difference_in_changes_between_members_as_percent_of_their_mean_size": 23.6}, "B2GP-PLYP-D3(BJ) against ωB97M-V": {"on_each_member's_sign": {"agree": 4, "disagree": 0}, "on_each_pair's_order": {"agree": 6, "disagree": 0}, "mean_difference": -0.0025, "mean_absolute_difference_as_percent_of_the_mean_size": 0.4, "mean_absolute_difference_in_changes_between_members_as_percent_of_their_mean_size": 6.6}, "CCSD(T) against ωB97M-V": {"on_each_member's_sign": {"agree": 4, "disagree": 0}, "on_each_pair's_order": {"agree": 6, "disagree": 0}, "mean_difference": -0.107, "mean_absolute_difference_as_percent_of_the_mean_size": 2.2, "mean_absolute_difference_in_changes_between_members_as_percent_of_their_mean_size": 3.5}}}]}